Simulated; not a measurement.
{"formula": "RuRh3Al4", "space_group": "Pmmm", "property": "Mössbauer parameters", "of": {"nucleus": "99Ru"}, "method": {"name": "r²SCAN", "program": "dft", "known_error": "In our tests its isomer shifts missed 11 measured ones by 0.06 mm/s on average, of a range of 1.9."}, "notes": ["The parameters are for atoms at rest. Velocities are for the γ ray of 89.4 keV. The coupling is eQVzz, for the excited level's tabulated quadrupole moment Q of +231 mb (Stone, IAEA, INDC(NDS)-0833, 2021).", "The isomer shift is against Ru metal, from the density at the nucleus by a straight line that is fitted to the measured shifts of 11 sites. Four of those are complex ions, which we calculated in salts of our own choice. We haven't compared this nucleus's calculated couplings with measured ones."], "values": {"sites": {"Ru": {"isomer_shift_mm_per_s": -0.45, "quadrupole_coupling_mm_per_s": -0.48, "Vzz_1e21_V_per_m2": -6.2, "asymmetry": 0.08, "Vzz_axis": "along a"}}}, "structure": {"cell": {"a": 2.985, "b": 4.201, "c": 8.408}, "sites": [["Ru", "1a", 0, 0, 0], ["Rh", "1c", 0, 0, 0.5], ["Rh", "2r", 0, 0.5, 0.254], ["Al", "1f", 0.5, 0.5, 0], ["Al", "1h", 0.5, 0.5, 0.5], ["Al", "2s", 0.5, 0, 0.2454]], "relaxed_in": "r²SCAN", "starting_structure": "a calculated one from the Alexandria database"}, "ground_state": {"method": "r²SCAN", "program": "dft", "energy_above_hull_meV_per_atom": 0, "magnetic_order": "none"}, "notes_on_the_results": {"notes": ["By Löwdin's projections, Ru's d orbitals hold 7.69 electrons, and dxy + dx²−y² − (dxz + dyz)/2 − dz² is −0.02, with z along the axis of Vzz. These counts move charge from anions to cations, so they compare only between sites with like neighbours, and to about 0.03 electron. A positive imbalance makes Vzz more positive, but uneven p orbitals, which aren't counted, often outweigh it."]}, "run_times": {"this_property": ["r²SCAN single point with electric field gradients, 2 runs (8 atoms): 10 s (1,760 k-points) and 17 s (3,640 k-points) on 16 vCPUs (AMD EPYC).", "r²SCAN single point (8 atoms, 840 k-points): 25 s on 4 vCPUs (AMD EPYC).", "Together these used 8.9 vCPU-minutes."]}}